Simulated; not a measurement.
{"formula": "YOs2Si2", "space_group": "I4/mmm", "property": "plasma frequency and Fermi velocity", "method": {"name": "r²SCAN", "program": "The DFT code and BoltzTraP2 26.3.1", "known_error": "In our tests on 28 metals, its plasma frequencies missed the measured ones by 13% in the median and were mostly too high, most of all in the magnets Fe and FeSn, at 1.7 and 2.6 times the measured."}, "notes": ["BoltzTraP2 interpolated the bands from 264 irreducible k-points. The sums over the Fermi surface are at 300 K, without spin–orbit coupling. The plasma frequency is Drude's, unscreened. All electrons are taken to have one mean free path λ, which isn't calculated. Correlations that make electrons heavier are left out."], "values": {"plasma_frequency_eV": 4.77, "rms_fermi_velocity_1e5_m_per_s": 5.34, "resistivity_times_mean_free_path_1e-16_ohm_m2": 12.1, "lowest_plasma_frequency_eV": 4.36, "highest_plasma_frequency_eV": 5.51, "resistivity_times_mean_free_path_along_best_axis_1e-16_ohm_m2": 9.28, "resistivity_times_mean_free_path_along_worst_axis_1e-16_ohm_m2": 14.2}, "structure": {"cell": {"a": 4.164, "c": 9.621}, "sites": [["Y", "2a", 0, 0, 0], ["Os", "4d", 0, 0.5, 0.25], ["Si", "4e", 0, 0, 0.3704]], "relaxed_in": "r²SCAN", "starting_structure": "a calculated one from the Materials Project"}, "ground_state": {"method": "r²SCAN", "program": "dft", "energy_above_hull_meV_per_atom": 0, "magnetic_order": "none"}, "notes_on_the_results": {"notes": ["The plasma frequency is 4.36 eV in the ab plane and 5.51 along c, with a root mean square of 4.77. On their own k-mesh, these sums have 0.51 states per eV and atom at the Fermi level.", "The resistivity times λ is 14.2 × 10⁻¹⁶ Ω m² in the ab plane and 9.28 along c, with a harmonic mean of 12.1."]}, "run_times": {"this_property": ["r²SCAN single point with band energies, 3 runs (5 atoms, 512 k-points): from 6 s (bands at 89 k-points) to 11 s (bands at 320 k-points) on 4 vCPUs (AMD EPYC), summing to 26 s.", "BoltzTraP2, band interpolation and Boltzmann transport, 2 runs (5 atoms, 5 bands): 6 s (89 irreducible k-points) and 7 s (264 irreducible k-points) on 4 vCPUs (AMD EPYC).", "Together these used 2.6 vCPU-minutes."]}}